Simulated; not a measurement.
{"formula": "FeCr2O4", "space_group": "Fd-3m", "property": "relaxed structure and ground state", "method": {"name": "vdW-DF-cx", "program": "VASP 6.6.1", "in_general": "The crystal is relaxed with density functional theory in VASP, a plane-wave PAW code, using vdW-DF-cx, a nonlocal van der Waals functional, with spin. DFT starts from a learned potential's guess (PET-MAD or PET-OMat) where that lies near the starting structure, and from the starting structure too where the guess goes far. A few collinear magnetic orders are tried wherever a moment survives, and the relaxation keeps the starting symmetry unless such an order lowers it. All this is at 0 K, for perfectly ordered crystals, without zero-point energy, spin–orbit coupling or a Hubbard U. VASP gives the energies, forces and stresses, and our own optimiser moves the atoms and the cell, with the stress corrected for the finite cutoff.", "caveats": ["This functional's exchange is a GGA's, which makes a magnetic insulator's gap far too narrow, or closes it. In our test rev-vdW-DF2 gave NiCl₂ 1.0 eV, where HSE06 gave 4.2.", "The ground state's runs didn't search the filling of the open d or f shell, so a state of lower energy, perhaps with a gap, may have been missed."]}, "notes": ["This functional's exchange is a GGA's, which makes a magnetic insulator's gap far too narrow, or closes it. In our test rev-vdW-DF2 gave NiCl₂ 1.0 eV, where HSE06 gave 4.2."], "structure": {"origin_choice": 2, "cell": {"a": 8.289}, "sites": [["Fe", "8a", 0.125, 0.125, 0.125], ["Cr", "16d", 0.5, 0.5, 0.5], ["O", "32e", 0.2604, 0.2604, 0.2604]], "relaxed_in": "vdW-DF-cx", "starting_structure": "a measured one from the Crystallography Open Database", "before_relaxation": {"space_group": "Fd-3m", "origin_choice": 2, "cell": {"a": 8.376}, "sites": [["Fe", "8a", 0.125, 0.125, 0.125], ["Cr", "16d", 0.5, 0.5, 0.5], ["O", "32e", 0.2627, 0.2627, 0.2627]]}}, "values": {"volume_Å3_per_atom": 10.17, "density_g_per_cm3": 5.22, "formation_energy_eV_per_atom": -1.775, "band_gap_eV": 0.0, "magnetic_order": "ferrimagnetic", "net_spin_moment_μB_per_formula_unit": 1.0, "largest_atomic_spin_moment_μB": 3.06}, "measured": ["Measured at an unlisted temperature: a = 8.376 Å (Lenaz et al., Physics and Chemistry of Minerals, 2004; COD 9007325). The relaxed volume is 3.1% smaller. In the measured cell, the relaxed fractional coordinates put every atom within 0.04 Å of its measured place."], "notes_on_the_results": {"notes": ["Relaxed FeCr₂O₄: space group Fd-3m, 14 atoms in the primitive cell, 10.17 Å³ per atom, 5.22 g/cm³", "Neighbours: Fe has 4 O at 1.94 Å [FeO₄ tetrahedron]. Cr has 6 O at 1.99 Å [CrO₆ octahedron, angles 85 to 95°]. O has 1 Fe at 1.94 Å and 3 Cr at 1.99 Å. The shortest Cr–Cr distance is 2.93 Å, Fe–Cr 3.44 Å and Fe–Fe 3.59 Å.", "Formation energy: −1.775 eV per atom, from ferromagnetic bcc Fe (space group Im-3m), antiferromagnetic bcc Cr (space group Im-3m) and O₂ molecules.", "Magnetism: undecided, since the lowest states are too close to rank with confidence. One has a net moment of 2.0 μB per formula unit, and the results here are for another, which is ferrimagnetic, with a net moment of 1.00 μB per formula unit (μ₀M = 0.164 T). Spins are opposed in half of the Cr–Cr pairs at 2.93 Å and in 3/4 of the Cr–Fe pairs at 3.44 Å. The moments within atomic spheres, whose radii are about 0.4 of each atom's shortest bond and so grow with it, are Fe 3.06; Cr 2.30 and −2.32; O 0.07 μB.", "This is the lowest state found from 20 collinear starts. On the structure relaxed from parallel spins, rougher runs with fewer k-points give the states these energies in meV per Fe or Cr atom, by the share of pairs that are opposed: Cr opposed to Fe (none of Cr–Cr at 2.95 Å, all of Cr–Fe at 3.46 Å and none of Fe–Fe at 3.62 Å), −135; this order (half of Cr–Cr at 2.95 Å, 3/4 of Cr–Fe at 3.46 Å and none of Fe–Fe at 3.62 Å), −130; 2/3 of Cr–Cr at 2.95 Å, half of Cr–Fe at 3.46 Å and none of Fe–Fe at 3.62 Å, −103; parallel, 0. With each relaxed and with the full k-points, this state lies 143 meV per Fe or Cr atom below parallel spins. The order that is lowest in the list ends 3.4 meV per Fe or Cr atom above this one. The list leaves out further states, from −100 up.", "The Fe ions lie on a symmetry axis with their d level partly filled. Uniform strains that split it led to no clearly lower state, but no run started from a Jahn–Teller distortion that alternates from ion to ion. So vdW-DF-cx could have missed a gap that needs such a distortion, or an order of the orbitals or charges.", "This order strains the crystal by up to 1.7% and shifts atoms by up to 0.01 Å, which is averaged out in the structure above.", "Band gap (vdW-DF-cx): none, so it is a metal. The density of states at the Fermi level, averaged over about 0.1 eV, is 0.77 per eV per atom. Its spin polarisation is 100%, in favour of the minority spin. It is a half-metal: the majority spin has a gap of 1.55 eV, with the Fermi level 0.97 eV above the gap's lower edge."]}, "run_times": {"this_calculation": ["VASP, vdW-DF-cx single point, 26 runs (14 atoms): from 48 s (5×5×5 k-mesh, light settings) to 6.6 min (7×7×7 k-mesh, spin-polarised) on 16 vCPUs, summing to 67 min.", "VASP, vdW-DF-cx single point, 3 runs (28 atoms, 64 k-points, spin-polarised, light settings): 3.4 to 7.6 min each on 32 vCPUs, summing to 18 min.", "The learned potential PET-OMat, finite-difference Hessian to precondition DFT's relaxation, 3 runs (14 atoms): 9 to 11 s each on 4 vCPUs (AMD EPYC), summing to 30 s.", "VASP, vdW-DF-cx relaxation, 3 runs (14 atoms, 5×5×5 k-mesh, spin-polarised): from 4.9 min (4 steps) to 11 min (5 steps) on 16 vCPUs (Intel Xeon), summing to 23 min.", "VASP, vdW-DF-cx single point with band energies (14 atoms, 7×7×7 k-mesh, bands at 136 k-points, spin-polarised): 19 min on 16 vCPUs (Intel Xeon).", "Together these used 38 vCPU-hours."]}}